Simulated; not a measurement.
{"formula": "W6Fe6C", "space_group": "Fd-3m", "property": "surface energy and work function", "of": {"face": "(1 0 0)", "terminations": ["2 Fe, with 2 Fe at 0.48 Å and W at 0.77 Å beneath it as cut", "2 Fe, with W at 0.29 Å beneath it as cut"]}, "method": {"name": "r²SCAN on a slab", "program": "dft", "known_error": "In our r²SCAN tests on four faces of Fe and Ni, work functions were 0.25 to 1.0 eV too low, and Fe's mean surface energy matched measurement; other magnets' are untested."}, "notes": ["The slab was started in the crystal's magnetic order, and no other was tried at the face.", "The surface stress is rough: in our test on one face of a metal, it went from 0.8 to 1.9 N/m with the mesh and the thickness.", "The moments are sizes, for each element's outermost atoms, however deep those lie. Each is within a sphere whose radius is about 0.4 of its atom's shortest bond, so a change in that bond at the face changes the value by that alone.", "The cut breaks 29.7 W–Fe (2.64 to 2.78 Å), 19.8 W–W (2.89 to 3.04 Å), 9.9 Fe–Fe (2.37 Å) and 3.3 W–C (2.15 Å) bonds per nm², for the two new faces together.", "The slab's two sides differ, so its energy and stress are their means, and any pair of numbers is in the order of the terminations.", "The slab is bare and stoichiometric. A learned potential (PET-OMat) chose its cut and starting positions, from which r²SCAN relaxed it, with its middle held. A reconstruction may have been missed, and no other thickness was tried.", "The values leave out spin–orbit coupling.", "The remaining notes are on the crystal's structure and ground state.", "r²SCAN puts the magnetic metals Cr, Fe and Co too low in energy beside many of their compounds, so one that has been made can seem unstable, most of all where that element is among its competing phases.", "r²SCAN can give a metal moments that are too large, or that the real one lacks, and can choose the wrong order."], "structure": {"origin_choice": 2, "cell": {"a": 11.018}, "sites": [["W", "48f", 0.4301, 0.125, 0.125], ["Fe", "16c", 0, 0, 0], ["Fe", "32e", 0.2065, 0.2065, 0.2065], ["C", "8b", 0.375, 0.375, 0.375]], "relaxed_in": "r²SCAN", "starting_structure": "a measured one from the Crystallography Open Database", "slab": {"atoms": 52, "thickness_A": 11.0, "surface_cell": {"a": 7.79, "b": 7.79, "gamma": 90.0}}}, "values": {"mean_surface_energy_J_per_m2": 2.84, "work_function_eV": [4.25, 4.38], "mean_tensile_surface_stress_averaged_over_directions_N_per_m": 3.7, "outer_atoms_move_out_from_slab_middle_A": [{"Fe": -0.05}, {"Fe": 0.08}], "moment_within_spheres_of_topmost_atoms_μB": [{"Fe": 2.95}, {"Fe": 3.06}], "their_moment_within_spheres_in_the_crystal_μB": [{"Fe": 2.32}, {"Fe": 2.59}]}, "ground_state": {"method": "r²SCAN", "program": "dft", "energy_above_hull_meV_per_atom": 76, "magnetic_order": "ferromagnetic"}, "notes_on_the_results": {"notes": ["Another cut of this face gives 2.84 J/m²."]}, "run_times": {"this_property": ["The learned potential PET-OMat, first guess at the structure, which DFT may not use (26 atoms): 7 s on 4 vCPUs (Intel Xeon).", "The learned potential PET-OMat, screening and relaxations of candidate slabs, 3 runs (at most 96 atoms): from 35 s (1 face) to 66 s (3 faces) on 16 vCPUs, summing to 2.6 min.", "r²SCAN relaxation in a fixed cell, 6 runs (spin-polarised, cell with vacuum): from 1.7 min (52 atoms, 25 k-points, 7 steps) to 6.5 min (78 atoms, 20 k-points, 7 steps) on 16 vCPUs, summing to 23 min.", "r²SCAN single point, 9 runs (spin-polarised): from 81 s (26 atoms, 539 k-points) to 5.5 min (26 atoms, 595 k-points) on 16 vCPUs, summing to 26 min.", "Together these used 14 vCPU-hours.", "These runs were for 6 cuts of its faces together."]}}